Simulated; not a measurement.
{"formula": "YCoC", "space_group": "P4_2/mmc", "property": "surface energy and work function", "of": {"face": "(1 0 0)", "terminations": ["Co2C, with Y2C at 1.82 Å beneath it as cut", "Y2C, with Co2C at 1.82 Å beneath it as cut"]}, "method": {"name": "r²SCAN on a slab", "program": "dft", "known_error": "In our r²SCAN tests on four faces of Fe and Ni, work functions were 0.25 to 1.0 eV too low, and Fe's mean surface energy matched measurement; other magnets' are untested."}, "notes": ["The slab was started in the crystal's magnetic order, and no other was tried at the face.", "The surface stress is rough: in our test on one face of a metal, it went from 0.8 to 1.9 N/m with the mesh and the thickness.", "The moments are sizes, for each element's outermost atoms, however deep those lie. Each is within a sphere whose radius is about 0.4 of its atom's shortest bond, so a change in that bond at the face changes the value by that alone.", "The cut breaks 31.7 Y–Co (3.10 Å), 7.9 Y–C (2.51 Å), 7.9 Y–Y (3.63 Å) and 4.0 Co–C (1.82 Å) bonds per nm², for the two new faces together.", "The slab's two sides differ, so its energy and stress are their means, and any pair of numbers is in the order of the terminations.", "The slab is bare and stoichiometric. A learned potential (PET-OMat) chose its cut and starting positions, from which r²SCAN relaxed it, with its middle held. A reconstruction may have been missed, and no other thickness was tried.", "The remaining notes are on the crystal's structure and ground state.", "r²SCAN can give a metal moments that are too large, or that the real one lacks, and can choose the wrong order."], "structure": {"cell": {"a": 3.632, "c": 6.946}, "sites": [["Y", "2e", 0, 0, 0.25], ["Co", "2b", 0.5, 0.5, 0], ["C", "2c", 0, 0.5, 0]], "relaxed_in": "r²SCAN", "starting_structure": "a calculated one from the Materials Project", "slab": {"atoms": 72, "thickness_A": 10.9, "surface_cell": {"a": 7.26, "b": 13.89, "gamma": 90.0}}}, "values": {"mean_surface_energy_J_per_m2": 2.15, "work_function_eV": [4.38, 3.37], "mean_tensile_surface_stress_averaged_over_directions_N_per_m": 1.1, "outer_atoms_move_out_from_slab_middle_A": [{"Co": -0.07, "C": -0.04}, {"Y": -0.07, "C": 0.03}], "moment_within_spheres_of_topmost_atoms_μB": [{"Co": 1.55}, {"Co": {"least": 1.15, "greatest": 1.46}}], "their_moment_within_spheres_in_the_crystal_μB": [{"Co": 1.34}, {"Co": 1.34}]}, "ground_state": {"method": "r²SCAN", "program": "dft", "energy_above_hull_meV_per_atom": 0, "magnetic_order": "antiferromagnetic"}, "run_times": {"this_property": ["The learned potential PET-OMat, first guess at the structure, which DFT may not use (24 atoms): 10 s on 4 vCPUs (Intel Xeon).", "The learned potential PET-OMat, screening and relaxations of candidate slabs, 4 runs: from 74 s (at most 96 atoms, 1 face) to 6.0 min (at most 96 atoms, 7 faces) on 16 vCPUs (AMD EPYC), summing to 12 min.", "r²SCAN relaxation in a fixed cell, 6 runs (spin-polarised, cell with vacuum): from 86 s (48 atoms, 25 k-points, 5 steps) to 10 min (96 atoms, 15 k-points, 9 steps) on 16 vCPUs (AMD EPYC), summing to 25 min.", "r²SCAN single point, 10 runs (spin-polarised): from 2.1 min (24 atoms, 640 k-points) to 11 min (96 atoms, 35 k-points, cell with vacuum) on 16 vCPUs (AMD EPYC), summing to 48 min.", "Together these used 23 vCPU-hours.", "These runs were for 6 cuts of its faces together."]}}